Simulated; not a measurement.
{"formula": "AgAu14Ge", "space_group": "Amm2", "property": "electric field gradients and quadrupole couplings", "method": {"name": "r²SCAN", "program": "dft", "known_error": "In our tests on 74 crystals, 83 quadrupole couplings of various elements lay typically 10% from the measured ones, and within 25% four times in five, though small ones can be far off."}, "notes": ["Spin–orbit coupling is left out, which can move the gradients at and beside Au. In our tests it moved some heavy elements' by next to nothing, and Bi's in Bi₂Se₃ by over half."], "caution": "Some of these results are doubtful; see the notes after them.", "structure": {"cell": {"a": 9.561, "b": 5.845, "c": 10.051}, "sites": [["Ag", "2a", 0, 0, 0], ["Au", "2b", 0.5, 0, 0.1595], ["Au", "2b", 0.5, 0, 0.6606], ["Au", "4c", 0.2483, 0, 0.8298], ["Au", "4c", 0.2499, 0, 0.3288], ["Au", "4d", 0, 0.2486, 0.251], ["Au", "4e", 0.5, 0.2499, 0.9106], ["Au", "8f", 0.2476, 0.2492, 0.5785], ["Ge", "2a", 0, 0, 0.5061]], "relaxed_in": "r²SCAN", "starting_structure": "a calculated one from the Alexandria database"}, "values": {"sites": null}, "ground_state": {"method": "r²SCAN", "program": "dft", "energy_above_hull_meV_per_atom": 46, "magnetic_order": "none"}, "notes_on_the_results": {"notes": ["The gradients are for atoms at rest. Vzz is the tensor's principal value of largest size, in 10²¹ V/m², and η its asymmetry. C_Q is the size of eQVzz/h, for ¹⁹⁷Au, which has spin 3/2 and Q = +547 mb (Stone, IAEA, INDC(NDS)-0833, 2021). A site's number counts its element's sites in the structure's order. None is given as a value, since a gradient at Au didn't settle.", "At Au1, Vzz = +1.95 along a and η = 0.14, so ¹⁹⁷Au has C_Q = 25.8 MHz and its NQR line at 12.9 MHz. A coarser mesh of k-points changes it by 6%.", "At Au2, Vzz = +2.99 along a and η = 0.01, so ¹⁹⁷Au has C_Q = 39.5 MHz and its NQR line at 19.8 MHz.", "At Au3, Vzz = +2.09 towards a neighbouring Ag and η = 0.14, so ¹⁹⁷Au has C_Q = 27.6 MHz and its NQR line at 13.9 MHz. A coarser mesh of k-points changes it by 24%.", "At Au4, Vzz = +5.96 along its bonds to Au and Ge and η = 0.28, so ¹⁹⁷Au has C_Q = 78.9 MHz and its NQR line at 40.0 MHz. A coarser mesh of k-points changes it by 12%.", "At Au5, Vzz = +11.0 towards a neighbouring Ge and η = 0.23, so ¹⁹⁷Au has C_Q = 145 MHz and its NQR line at 73.1 MHz. A coarser mesh of k-points changes it by 7%.", "The gradient at Au6 didn't settle, since its Vzz of about +1.42 changes by 0.38 on a coarser mesh of k-points.", "At Au7, Vzz = +5.61 at 15° to its shortest bond (to Ge) and η = 0.40, so ¹⁹⁷Au has C_Q = 74.2 MHz and its NQR line at 38.1 MHz. A coarser mesh of k-points changes it by 13%.", "By Löwdin's projections, Au4's d orbitals hold 9.77 electrons, and dxy + dx²−y² − (dxz + dyz)/2 − dz² is +0.01, with z along the axis of Vzz; Au5's d orbitals hold 9.74 electrons, and dxy + dx²−y² − (dxz + dyz)/2 − dz² is +0.04, with z along the axis of Vzz; Au7's d orbitals hold 9.76 electrons, and dxy + dx²−y² − (dxz + dyz)/2 − dz² is +0.02, with z along the axis of Vzz. These counts move charge from anions to cations, so they compare only between sites with like neighbours, and to about 0.03 electron. A positive imbalance makes Vzz more positive, but uneven p orbitals, which aren't counted, often outweigh it.", "Vzz at other sites: Ag +3.75, Ge −2.34.", "At another element's site that isn't called unsure, a coarser mesh of k-points may change the gradient by up to a quarter, or by 0.04 × 10²¹ V/m² where it is small."]}, "run_times": {"this_property": ["r²SCAN single point with electric field gradients, 2 runs (16 atoms, 800 eV cutoff): 1.7 min (336 k-points) and 4.4 min (847 k-points) on 16 vCPUs (Intel Xeon).", "r²SCAN single point (16 atoms, 864 k-points): 1.8 min on 16 vCPUs (Intel Xeon).", "Together these used 2.1 vCPU-hours."]}}